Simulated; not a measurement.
{"material": "TiPt₈ on diamond(110)", "family": "contacts to diamond", "design": {"semiconductor": "diamond", "face": "(110)", "contact": "TiPt8", "termination": null}, "name": "TiPt₈ on diamond(110)", "semiconductor": "diamond", "semiconductor_face": "(110)", "contact": "TiPt8", "contact_structure": "relaxed from COD 1522696", "contact_space_group": "I4/mmm", "spin": "none, so any magnetic order is left out", "terminating_element": null, "segregated_element": null, "method": "Periodic cells of alternating semiconductor and contact, each with two interfaces and its own orientation of the contact, which takes the strain. The learned potential PET-MAD chose each cell's endings and arrangement. Our DFT code then relaxed all but the semiconductor's middle in r²SCAN (PAW, 480 eV). A barrier joins r²SCAN's Fermi level to the bulk's HSE06 band edges through the electrostatic potential in that middle, with spin–orbit coupling in the valence edge. It and the interface energy are means of the cell's two interfaces. The interface energy is against the bulk semiconductor and the strained contact, whose strain energy is the learned potential's, at the chemical potentials given, which are in the middle of any range that is left free, and against the pure element for any added atoms. That with no reservoir has each cell at the potentials that favour it least, of those that the two crystals allow. A relaxation has settled once its forces are under 0.12 eV/Å and the next step promises under 0.03 eV, or once they are under 0.35 eV/Å and two steps have gained under 0.03 eV.", "check_against_measurements": {"summary": "This method failed its comparison with measurements on such contacts. Against published hole barriers of 38 contacts on bare or terminated diamond, it was 0.62 eV off (root mean square), and 0.31 eV too high on average. The difference between two contacts or terminations was 0.66 eV off, which ties with the 0.67 eV of predicting none. Compounds and interface energies are unchecked. That comparison came before terminated faces were made to keep their order, and a rerun of most of those cases was no better. The calculated gap is 5.30 eV, against a measured 5.47 (as quoted by Baumann and Nemanich, Journal of Applied Physics 83, 2072, 1998). So these values are this method's, and aren't known to be a real contact's.", "properties": {}}, "notes": ["with one cell, the barrier is that of the arrangement found, and another search could give a different one", "every interface is clean and at 0 K; the search lets the outer 3 to 4 Å of each crystal mix, which for a reactive metal can take up most or all of the contact, as that may be only 11 Å thick", "the search is short and can miss the lowest arrangement, and the barriers have no image lowering or band bending", "the k-mesh is shifted to leave out the zone's centre, so states at a band's very edge aren't sampled; a negative barrier means that the Fermi level lies in the band, and its size is rough", "VASP supplied the band edges' small steps from the k-mesh to the true extrema, and the spin–orbit shift"], "electron_barrier_eV": 4.15, "hole_barrier_eV": 1.15, "hse06_band_gap_eV": 5.3, "interface_energy_J_per_m2": 3.79, "interface_energy_with_no_reservoir_J_per_m2": 4.38, "values_are": "means over the cells", "cells_without_a_result": 0, "barrier_standard_error_eV": 0.14, "barrier_standard_error_is": "from the 0.14 eV by which such a contact's cells usually scatter", "chemical_potentials_against_the_elements_eV": {"C": 0.0, "Ti": -2.2, "Pt": -0.28}, "cells": [{"contact_face": "(110)", "contact_strains_percent": [1.2, -4.1], "area_angstrom2": 44.8, "formula": "C130Pt36Ti6", "electron_barrier_eV": 4.15, "hole_barrier_eV": 1.15, "interface_energy_J_per_m2": 3.79, "k_mesh": [4, 4, 1], "largest_force_eV_per_angstrom": 0.339, "relaxation_settled": true, "thickest_mixed_layer_angstrom": 0.0, "contact_atoms": 42, "contact_atoms_over_3.6_angstrom_from_the_semiconductors": 30, "structure_from_the_learned_potential": {"lattice_angstrom": [[-5.035, 3.561, 0.0], [-2.518, -7.121, 0.0], [-0.295, 0.522, 30.912]], "species": ["Pt", "Pt", "Pt", "Pt", "Pt", "Pt", "Pt", "Ti", "Ti", "Pt", "Pt", "Pt", "C", "C", "C", "C", "C", "C", "C", "C", "C", "C", "C", "C", "C", "C", "C", "C", "C", "C", "C", "C", "C", "C", "C", "C", "C", "C", "C", "C", "C", "C", "C", "C", "C", "C", "C", "C", "C", "C", "C", "C", "C", "C", "C", "C", "C", "C", "C", "C", "C", "C", "C", "C", "C", "C", "C", "C", "C", "C", "C", "C", "C", "C", "C", "C", "C", "C", "C", "C", "C", "C", "C", "C", "C", "C", "C", "C", "C", "C", "C", "C", "C", "C", "C", "C", "C", "C", "C", "C", "C", "C", "C", "C", "C", "C", "C", "C", "C", "C", "C", "C", "C", "C", "C", "C", "C", "C", "C", "C", "C", "C", "C", "C", "C", "C", "C", "C", "C", "C", "C", "C", "C", "C", "C", "C", "C", "C", "C", "C", "C", "C", "Pt", "Pt", "Pt", "Pt", "Ti", "Ti", "Pt", "Pt", "Pt", "Pt", "Pt", "Pt", "Pt", "Pt", "Pt", "Pt", "Pt", "Pt", "Ti", "Ti", "Pt", "Pt", "Pt", "Pt", "Pt", "Pt", "Pt", "Pt", "Pt", "Pt"], "cartesian_positions_angstrom": [[-4.161, -2.42, -10.906], [-2.88, 1.07, -10.766], [-6.708, -3.664, -10.782], [-2.851, -4.79, -10.758], [-5.384, -0.064, -10.712], [-1.632, -1.288, -10.655], [-4.763, -4.082, -8.924], [-6.1, -1.922, -8.906], [-4.589, 1.675, -8.852], [-3.65, -0.753, -8.699], [-0.833, 0.499, -8.58], [-2.065, -3.11, -8.534], [-5.036, -4.54, -6.93], [-5.102, 2.681, -6.928], [-3.726, -5.33, -6.923], [-3.813, 1.826, -6.908], [-1.317, -1.779, -6.914], [-2.463, -4.445, -6.898], [-6.258, -1.729, -6.867], [-2.559, -0.944, -6.826], [-4.998, -0.956, -6.821], [-3.774, -1.697, -6.73], [-5.025, -3.582, -5.7], [-2.519, 0.053, -5.68], [-3.797, 0.907, -5.677], [-6.281, -2.702, -5.698], [-2.541, -7.098, -5.672], [-3.77, -2.739, -5.679], [-5.044, 0.048, -5.671], [-3.774, -6.216, -5.658], [-1.27, -2.668, -5.659], [-2.502, -3.562, -5.647], [-2.524, -0.878, -4.404], [-5.034, -0.893, -4.408], [-5.045, 2.674, -4.409], [-5.034, -4.453, -4.412], [-3.78, 1.792, -4.403], [-3.775, -1.781, -4.407], [-3.772, -5.334, -4.39], [-6.291, -1.799, -4.413], [-1.268, -1.771, -4.405], [-2.509, -4.457, -4.397], [-2.518, 0.0, -3.147], [-3.777, -2.67, -3.147], [-5.036, -3.561, -3.147], [-3.777, 0.89, -3.147], [0.0, 0.0, -3.147], [-1.259, -2.67, -3.147], [-2.518, -3.561, -3.147], [-1.259, 0.89, -3.147], [-5.036, 0.0, -3.147], [-6.294, -2.67, -3.147], [-3.777, -5.341, -1.888], [-2.518, -0.89, -1.888], [-3.777, -1.78, -1.888], [-5.036, -4.451, -1.888], [-6.294, -1.78, -1.888], [-5.036, 2.67, -1.888], [-1.259, -1.78, -1.888], [-2.518, -4.451, -1.888], [-3.777, 1.78, -1.888], [-5.036, -0.89, -1.888], [-2.518, -3.561, -0.629], [-1.259, 0.89, -0.629], [-2.518, 0.0, -0.629], [-3.777, -2.67, -0.629], [-5.036, 0.0, -0.629], [-6.294, -2.67, -0.629], [0.0, 0.0, -0.629], [-1.259, -2.67, -0.629], [-5.036, -3.561, -0.629], [-3.777, 0.89, -0.629], [-1.259, -1.78, 0.629], [-2.518, -4.451, 0.629], [-3.777, -5.341, 0.629], [-2.518, -0.89, 0.629], [-3.777, 1.78, 0.629], [-5.036, -0.89, 0.629], [-6.294, -1.78, 0.629], [-5.036, 2.67, 0.629], [-3.777, -1.78, 0.629], [-5.036, -4.451, 0.629], [0.0, 0.0, 1.888], [-1.259, -2.67, 1.888], [-2.518, -3.561, 1.888], [-1.259, 0.89, 1.888], [-5.036, -3.561, 1.888], [-3.777, 0.89, 1.888], [-5.036, 0.0, 1.888], [-6.294, -2.67, 1.888], [-2.518, 0.0, 1.888], [-3.777, -2.67, 1.888], [-6.294, -1.78, 3.147], [-5.036, 2.67, 3.147], [-1.259, -1.78, 3.147], [-2.518, -4.451, 3.147], [-3.777, -1.78, 3.147], [-5.036, -4.451, 3.147], [-3.777, 1.78, 3.147], [-5.036, -0.89, 3.147], [-3.777, -5.341, 3.147], [-2.518, -0.89, 3.147], [-3.791, 0.896, 4.407], [-2.516, -3.557, 4.4], [-3.786, -2.681, 4.398], [-2.527, 0.009, 4.398], [-1.256, -2.669, 4.402], [-5.042, -0.006, 4.405], [-1.262, 0.887, 4.406], [-6.304, -2.666, 4.405], [-7.555, -3.56, 4.412], [-5.051, -3.559, 4.402], [-3.781, -1.786, 5.65], [-2.518, -4.452, 5.659], [-2.519, -0.889, 5.65], [-3.792, 1.794, 5.664], [-1.26, -1.771, 5.661], [-5.035, -0.901, 5.66], [-5.042, 2.682, 5.673], [-3.772, -5.335, 5.668], [-5.044, -4.452, 5.67], [-6.297, -1.781, 5.665], [-2.523, -3.55, 6.902], [-2.532, 0.046, 6.9], [-3.788, 0.886, 6.902], [-3.78, -2.709, 6.908], [-5.022, 0.005, 6.919], [-1.271, -2.69, 6.92], [-5.05, -3.562, 6.959], [-3.779, -6.224, 6.954], [-7.567, -3.548, 6.962], [-6.3, -2.673, 6.959], [-2.558, -0.882, 8.076], [-3.725, -1.777, 8.081], [-3.794, 1.76, 8.157], [-6.268, -1.703, 8.15], [-5.058, 2.601, 8.151], [-1.319, -1.736, 8.16], [-4.971, -0.929, 8.168], [-2.499, -4.423, 8.158], [-5.045, -4.504, 8.202], [-3.76, -5.291, 8.202], [-3.814, 0.103, 9.758], [-2.485, -2.762, 9.756], [-5.078, -3.656, 10.102], [-3.744, -6.132, 10.104], [-5.018, 2.352, 10.173], [-6.326, -1.464, 10.174], [-5.67, 0.443, 11.822], [-1.912, -0.792, 12.012], [-4.396, -1.881, 12.012], [-3.12, -4.266, 12.064], [-3.187, 1.596, 12.064], [-6.931, -3.116, 12.105], [-2.508, -2.519, 14.082], [-3.765, -6.084, 14.109], [-5.059, -3.708, 14.106], [-3.798, -0.153, 14.081], [-6.286, -1.306, 14.126], [-5.058, 2.193, 14.126], [-6.931, -3.12, 16.066], [-5.669, 0.44, 16.086], [-3.084, -4.319, 16.087], [-1.826, -0.768, 16.085], [-4.473, -1.905, 16.076], [-3.218, 1.646, 16.078], [-6.311, -1.34, 18.022], [-5.05, 2.215, 18.027], [-3.772, -6.09, 18.096], [-2.494, -2.517, 18.088], [-5.068, -3.725, 18.052], [-3.786, -0.142, 18.062]]}, "structure_relaxed_in_r2scan": {"lattice_angstrom": [[-5.035, 3.561, 0.0], [-2.518, -7.121, 0.0], [-0.328, 0.551, 30.89]], "species": ["Pt", "Pt", "Pt", "Pt", "Pt", "Pt", "Pt", "Ti", "Ti", "Pt", "Pt", "Pt", "C", "C", "C", "C", "C", "C", "C", "C", "C", "C", "C", "C", "C", "C", "C", "C", "C", "C", "C", "C", "C", "C", "C", "C", "C", "C", "C", "C", "C", "C", "C", "C", "C", "C", "C", "C", "C", "C", "C", "C", "C", "C", "C", "C", "C", "C", "C", "C", "C", "C", "C", "C", "C", "C", "C", "C", "C", "C", "C", "C", "C", "C", "C", "C", "C", "C", "C", "C", "C", "C", "C", "C", "C", "C", "C", "C", "C", "C", "C", "C", "C", "C", "C", "C", "C", "C", "C", "C", "C", "C", "C", "C", "C", "C", "C", "C", "C", "C", "C", "C", "C", "C", "C", "C", "C", "C", "C", "C", "C", "C", "C", "C", "C", "C", "C", "C", "C", "C", "C", "C", "C", "C", "C", "C", "C", "C", "C", "C", "C", "C", "Pt", "Pt", "Pt", "Pt", "Ti", "Ti", "Pt", "Pt", "Pt", "Pt", "Pt", "Pt", "Pt", "Pt", "Pt", "Pt", "Pt", "Pt", "Ti", "Ti", "Pt", "Pt", "Pt", "Pt", "Pt", "Pt", "Pt", "Pt", "Pt", "Pt"], "cartesian_positions_angstrom": [[-4.128, -2.447, -10.897], [-2.867, 1.022, -10.737], [-6.682, -3.691, -10.752], [-2.812, -4.826, -10.791], [-5.359, -0.096, -10.683], [-1.614, -1.32, -10.654], [-4.685, -4.129, -8.953], [-6.107, -1.95, -8.898], [-4.581, 1.667, -8.829], [-3.647, -0.777, -8.664], [-0.829, 0.502, -8.59], [-2.094, -3.119, -8.542], [-5.035, -4.524, -6.931], [-5.118, 2.676, -6.923], [-3.726, -5.324, -6.91], [-3.801, 1.834, -6.908], [-1.328, -1.789, -6.893], [-2.459, -4.445, -6.878], [-6.251, -1.738, -6.853], [-2.556, -0.925, -6.819], [-4.996, -0.948, -6.795], [-3.773, -1.698, -6.727], [-5.035, -3.582, -5.698], [-2.516, 0.06, -5.677], [-3.793, 0.92, -5.678], [-6.29, -2.699, -5.686], [-2.534, -7.124, -5.667], [-3.78, -2.738, -5.675], [-5.032, 0.05, -5.67], [-3.757, -6.222, -5.661], [-1.268, -2.672, -5.656], [-2.511, -3.56, -5.646], [-2.524, -0.881, -4.411], [-5.035, -0.896, -4.407], [-5.041, 2.664, -4.4], [-5.035, -4.46, -4.411], [-3.779, 1.786, -4.405], [-3.779, -1.783, -4.407], [-3.77, -5.335, -4.399], [-6.29, -1.798, -4.408], [-1.267, -1.776, -4.405], [-2.507, -4.458, -4.4], [-2.518, 0.0, -3.147], [-3.777, -2.67, -3.147], [-5.036, -3.561, -3.147], [-3.777, 0.89, -3.147], [0.0, 0.0, -3.147], [-1.259, -2.67, -3.147], [-2.518, -3.561, -3.147], [-1.259, 0.89, -3.147], [-5.036, 0.0, -3.147], [-6.294, -2.67, -3.147], [-3.777, -5.341, -1.888], [-2.518, -0.89, -1.888], [-3.777, -1.78, -1.888], [-5.036, -4.451, -1.888], [-6.294, -1.78, -1.888], [-5.036, 2.67, -1.888], [-1.259, -1.78, -1.888], [-2.518, -4.451, -1.888], [-3.777, 1.78, -1.888], [-5.036, -0.89, -1.888], [-2.518, -3.561, -0.629], [-1.259, 0.89, -0.629], [-2.518, 0.0, -0.629], [-3.777, -2.67, -0.629], [-5.036, 0.0, -0.629], [-6.294, -2.67, -0.629], [0.0, 0.0, -0.629], [-1.259, -2.67, -0.629], [-5.036, -3.561, -0.629], [-3.777, 0.89, -0.629], [-1.259, -1.78, 0.629], [-2.518, -4.451, 0.629], [-3.777, -5.341, 0.629], [-2.518, -0.89, 0.629], [-3.777, 1.78, 0.629], [-5.036, -0.89, 0.629], [-6.294, -1.78, 0.629], [-5.036, 2.67, 0.629], [-3.777, -1.78, 0.629], [-5.036, -4.451, 0.629], [0.0, 0.0, 1.888], [-1.259, -2.67, 1.888], [-2.518, -3.561, 1.888], [-1.259, 0.89, 1.888], [-5.036, -3.561, 1.888], [-3.777, 0.89, 1.888], [-5.036, 0.0, 1.888], [-6.294, -2.67, 1.888], [-2.518, 0.0, 1.888], [-3.777, -2.67, 1.888], [-6.294, -1.78, 3.147], [-5.036, 2.67, 3.147], [-1.259, -1.78, 3.147], [-2.518, -4.451, 3.147], [-3.777, -1.78, 3.147], [-5.036, -4.451, 3.147], [-3.777, 1.78, 3.147], [-5.036, -0.89, 3.147], [-3.777, -5.341, 3.147], [-2.518, -0.89, 3.147], [-3.784, 0.89, 4.401], [-2.518, -3.564, 4.405], [-3.778, -2.674, 4.4], [-2.522, 0.001, 4.403], [-1.262, -2.668, 4.406], [-5.044, -0.0, 4.405], [-1.262, 0.888, 4.409], [-6.295, -2.681, 4.404], [-7.558, -3.563, 4.412], [-5.035, -3.568, 4.416], [-3.783, -1.784, 5.652], [-2.508, -4.462, 5.66], [-2.515, -0.89, 5.653], [-3.783, 1.786, 5.659], [-1.258, -1.776, 5.667], [-5.04, -0.897, 5.662], [-5.036, 2.676, 5.674], [-3.765, -5.341, 5.674], [-5.04, -4.462, 5.681], [-6.294, -1.796, 5.665], [-2.512, -3.555, 6.895], [-2.518, 0.042, 6.902], [-3.781, 0.88, 6.896], [-3.773, -2.718, 6.9], [-5.022, 0.006, 6.924], [-1.271, -2.681, 6.925], [-5.048, -3.566, 6.958], [-3.763, -6.227, 6.957], [-7.552, -3.56, 6.972], [-6.292, -2.669, 6.969], [-2.561, -0.899, 8.054], [-3.732, -1.778, 8.05], [-3.789, 1.737, 8.143], [-6.266, -1.696, 8.162], [-5.062, 2.582, 8.16], [-1.329, -1.746, 8.147], [-4.962, -0.93, 8.145], [-2.503, -4.409, 8.143], [-5.059, -4.507, 8.201], [-3.753, -5.286, 8.202], [-3.79, 0.053, 9.733], [-2.504, -2.748, 9.729], [-5.05, -3.701, 10.143], [-3.739, -6.13, 10.12], [-4.981, 2.374, 10.174], [-6.336, -1.527, 10.172], [-5.66, 0.43, 11.823], [-1.892, -0.808, 12.01], [-4.388, -1.892, 12.016], [-3.1, -4.286, 12.092], [-3.181, 1.57, 12.086], [-6.915, -3.137, 12.117], [-2.481, -2.534, 14.089], [-3.747, -6.103, 14.117], [-5.043, -3.727, 14.13], [-3.79, -0.172, 14.096], [-6.259, -1.327, 14.125], [-5.046, 2.18, 14.134], [-6.916, -3.135, 16.069], [-5.659, 0.43, 16.091], [-3.057, -4.332, 16.078], [-1.808, -0.778, 16.082], [-4.465, -1.92, 16.082], [-3.203, 1.625, 16.08], [-6.307, -1.353, 18.021], [-5.035, 2.208, 18.04], [-3.772, -6.104, 18.078], [-2.477, -2.527, 18.063], [-5.069, -3.735, 18.034], [-3.787, -0.156, 18.044]]}}], "notes_on_the_results": {"notes": ["the search could add or remove atoms at the chemical potentials given, as if from a reservoir, and the interface energy includes what that gained; had the two crystals been their only source, with pure elements left over, the same cells would give 4.38 J/m², or less if those elements reacted in turn"]}, "run_times": ["structure search with the learned potential PET-MAD (172 atoms): 909 s on 16 vCPUs (AMD EPYC).", "r²SCAN relaxation in our DFT code (172 atoms): 228 s on 16 vCPUs (AMD EPYC).", "r²SCAN single point in our DFT code (172 atoms): 312 s on 16 vCPUs (AMD EPYC)."]}